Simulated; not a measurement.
{"series": "Ions by the loss of L from CoL2 (L neutral), in the gas", "what_changes": "the ligand L", "about": "These values are gathered from the members' own records, and the series may have further members that aren't given here. A pair of members is compared in the methods that have both. The methods disagree on it if two put it in opposite orders, each by more than any stated margin, and it's otherwise too close to tell if one is within that margin. Signs are counted likewise. A percentage is null where the mean size is within the margin. Agreement between methods doesn't show that they're right.", "quantities": [{"quantity": "the threshold at 0 K of dissociative ionisation, in eV", "methods_and_checks": ["A threshold is the least energy that an electron has to bring for the parts at rest, with no barrier or resonance calculated, and a negative one means that the step gives out energy. Single points in PySCF, in a triple-zeta basis with diffuse functions (quadruple zeta for CCSD(T)), on ωB97X-D3(BJ) structures, with a shared spin–orbit shift and, unless the value is vertical, zero-point energy. A member may never have been made. Each ion has the lowest form that any start reached. Other isomers weren't searched for, and may lie lower. The check that follows covers only the members that are marked as within it. On 16 measured thresholds of dissociative ionisation (of halomethanes, three hydrides and three carbonyls), ωB97M-V is off by a mean of 0.25 eV (2.1%), which passes the limit of 3% that was set beforehand, as do its trends."], "members": [{"member": "e⁻ + Co(C2H4)2 → Co(C2H4)⁺ + C2H4 + 2 e⁻ (L = C2H4, ethylene)", "note": "ωB97M-V is 0.52 eV from CCSD(T) for this value, so the main value is unsure. CCSD(T) is unsure, since its triples move it by 0.64 eV for this value. Its own record has more doubts.", "ωB97M-V": 7.65, "PBE0-D3(BJ)": 7.86, "r²SCAN-D4": 8.48, "B2GP-PLYP-D3(BJ)": 6.95, "CCSD(T)": 8.16}, {"member": "e⁻ + Co(CO)2 → Co(CO)⁺ + CO + 2 e⁻ (L = CO, carbonyl)", "note": "ωB97M-V is 0.67 eV from CCSD(T) for this value, so the main value is unsure. CCSD(T) is unsure, since its triples move it by 1.09 eV for this value. Its own record has more doubts.", "ωB97M-V": 8.21, "PBE0-D3(BJ)": 8.61, "r²SCAN-D4": 9.32, "B2GP-PLYP-D3(BJ)": 9.48, "CCSD(T)": 8.88}, {"member": "e⁻ + Co(tBu-dad)2 → Co(tBu-dad)⁺ + tBu-dad + 2 e⁻ (L = tBu-dad, 1,4-di-tert-butyl-1,4-diazabutadiene)", "note": "In ωB97M-V, Co(tBu-dad)2 is a mixture of spins (⟨S²⟩ is 2.47, against 0.75 for a pure doublet), and no energy is corrected for that.", "ωB97M-V": 8.62, "PBE0-D3(BJ)": 8.77, "r²SCAN-D4": 8.99, "B2GP-PLYP-D3(BJ)": 8.2}], "agreement": {"margin": 0.05, "all methods": {"on_each_member's_sign": {"agree": 3, "disagree": 0}, "on_each_pair's_order": {"agree": 2, "disagree": 1}}, "PBE0-D3(BJ) against ωB97M-V": {"on_each_member's_sign": {"agree": 3, "disagree": 0}, "on_each_pair's_order": {"agree": 3, "disagree": 0}, "mean_difference": 0.253, "mean_absolute_difference_as_percent_of_the_mean_size": 3.1, "mean_absolute_difference_in_changes_between_members_as_percent_of_their_mean_size": 25.8}, "r²SCAN-D4 against ωB97M-V": {"on_each_member's_sign": {"agree": 3, "disagree": 0}, "on_each_pair's_order": {"agree": 2, "disagree": 1}, "mean_difference": 0.77, "mean_absolute_difference_as_percent_of_the_mean_size": 9.4, "mean_absolute_difference_in_changes_between_members_as_percent_of_their_mean_size": 76.3}, "B2GP-PLYP-D3(BJ) against ωB97M-V": {"on_each_member's_sign": {"agree": 3, "disagree": 0}, "on_each_pair's_order": {"agree": 2, "disagree": 1}, "mean_difference": 0.05, "mean_absolute_difference_as_percent_of_the_mean_size": 9.8, "mean_absolute_difference_in_changes_between_members_as_percent_of_their_mean_size": 203.1}, "CCSD(T) against ωB97M-V": {"on_each_member's_sign": {"agree": 2, "disagree": 0}, "on_each_pair's_order": {"agree": 1, "disagree": 0}, "mean_difference": 0.59, "mean_absolute_difference_as_percent_of_the_mean_size": 7.4, "mean_absolute_difference_in_changes_between_members_as_percent_of_their_mean_size": 28.6}}}, {"quantity": "the threshold at 0 K of dissociative attachment, with the electron on what remains, in eV", "methods_and_checks": ["A threshold is the least energy that an electron has to bring for the parts at rest, with no barrier or resonance calculated, and a negative one means that the step gives out energy. Single points in PySCF, in a triple-zeta basis with diffuse functions (quadruple zeta for CCSD(T)), on ωB97X-D3(BJ) structures, with a shared spin–orbit shift and, unless the value is vertical, zero-point energy. A member may never have been made. Each ion has the lowest form that any start reached. Other isomers weren't searched for, and may lie lower. Thresholds of attachment aren't checked against measurements."], "members": [{"member": "e⁻ + Co(C2H4)2 → Co(C2H4)⁻ + C2H4 (L = C2H4, ethylene)", "note": "The methods disagree on the spin of Co(C2H4)⁻: the singlet is lower in B2GP-PLYP-D3(BJ), by up to 0.16 eV. The relaxed Co(C2H4)⁻ is taken as the triplet in every method. In ωB97M-V, Co(C2H4)2 is a mixture of spins (⟨S²⟩ is 0.93, against 0.75 for a pure doublet), and no energy is corrected for that. Its own record has more doubts.", "ωB97M-V": 1.27, "PBE0-D3(BJ)": 1.33, "r²SCAN-D4": 1.57, "B2GP-PLYP-D3(BJ)": 1.12, "CCSD(T)": 1.4}, {"member": "e⁻ + Co(CO)2 → Co(CO)⁻ + CO (L = CO, carbonyl)", "note": "The double hybrid lies 0.97 eV outside the other functionals' range for this value. Either side may be wrong, as where one determinant describes a species badly. In the reference determinant of B2GP-PLYP-D3(BJ), Co(CO)2 is a mixture of spins (⟨S²⟩ is 0.92, against 0.75 for a pure doublet), which makes B2GP-PLYP-D3(BJ) less sure. Its own record has more doubts.", "ωB97M-V": 0.98, "PBE0-D3(BJ)": 1.01, "r²SCAN-D4": 1.05, "B2GP-PLYP-D3(BJ)": 2.02, "CCSD(T)": 0.97}, {"member": "e⁻ + Co(tBu-dad)2 → Co(tBu-dad)⁻ + tBu-dad (L = tBu-dad, 1,4-di-tert-butyl-1,4-diazabutadiene)", "note": "In ωB97M-V, Co(tBu-dad)2 is a mixture of spins (⟨S²⟩ is 2.47, against 0.75 for a pure doublet), and no energy is corrected for that. The triplet of Co(tBu-dad)⁻ lies too close to its quintet to be sure of its spin.", "ωB97M-V": 2.61, "PBE0-D3(BJ)": 2.55, "r²SCAN-D4": 2.61, "B2GP-PLYP-D3(BJ)": 2.38}], "agreement": {"margin": 0.05, "all methods": {"on_each_member's_sign": {"agree": 3, "disagree": 0}, "on_each_pair's_order": {"agree": 2, "disagree": 1}}, "PBE0-D3(BJ) against ωB97M-V": {"on_each_member's_sign": {"agree": 3, "disagree": 0}, "on_each_pair's_order": {"agree": 3, "disagree": 0}, "mean_difference": 0.01, "mean_absolute_difference_as_percent_of_the_mean_size": 3.1, "mean_absolute_difference_in_changes_between_members_as_percent_of_their_mean_size": 7.4}, "r²SCAN-D4 against ωB97M-V": {"on_each_member's_sign": {"agree": 3, "disagree": 0}, "on_each_pair's_order": {"agree": 3, "disagree": 0}, "mean_difference": 0.123, "mean_absolute_difference_as_percent_of_the_mean_size": 7.6, "mean_absolute_difference_in_changes_between_members_as_percent_of_their_mean_size": 18.4}, "B2GP-PLYP-D3(BJ) against ωB97M-V": {"on_each_member's_sign": {"agree": 3, "disagree": 0}, "on_each_pair's_order": {"agree": 2, "disagree": 1}, "mean_difference": 0.22, "mean_absolute_difference_as_percent_of_the_mean_size": 29.2, "mean_absolute_difference_in_changes_between_members_as_percent_of_their_mean_size": 77.9}, "CCSD(T) against ωB97M-V": {"on_each_member's_sign": {"agree": 2, "disagree": 0}, "on_each_pair's_order": {"agree": 1, "disagree": 0}, "mean_difference": 0.06, "mean_absolute_difference_as_percent_of_the_mean_size": 6.2, "mean_absolute_difference_in_changes_between_members_as_percent_of_their_mean_size": 48.3}}}, {"quantity": "the threshold at 0 K of dissociative attachment, with the electron on what is lost, in eV", "methods_and_checks": ["A threshold is the least energy that an electron has to bring for the parts at rest, with no barrier or resonance calculated, and a negative one means that the step gives out energy. Single points in PySCF, in a triple-zeta basis with diffuse functions (quadruple zeta for CCSD(T)), on ωB97X-D3(BJ) structures, with a shared spin–orbit shift and, unless the value is vertical, zero-point energy. A member may never have been made. Each ion has the lowest form that any start reached. Other isomers weren't searched for, and may lie lower. Thresholds of attachment aren't checked against measurements."], "members": [{"member": "e⁻ + Co(PF3)2 → Co(PF3) + PF3⁻ (L = PF3, trifluorophosphine)", "note": "The double hybrid lies 1.27 eV outside the other functionals' range for this value. Either side may be wrong, as where one determinant describes a species badly. In the reference determinant of B2GP-PLYP-D3(BJ), Co(PF3)2 is a mixture of spins (⟨S²⟩ is 1.59, against 0.75 for a pure doublet), which makes B2GP-PLYP-D3(BJ) less sure. Its own record has more doubts.", "ωB97M-V": 1.7, "PBE0-D3(BJ)": 1.71, "r²SCAN-D4": 1.85, "B2GP-PLYP-D3(BJ)": 0.43}, {"member": "e⁻ + Co(tBu-dad)2 → Co(tBu-dad) + tBu-dad⁻ (L = tBu-dad, 1,4-di-tert-butyl-1,4-diazabutadiene)", "note": "The methods disagree on the spin of Co(tBu-dad): the doublet is lower in ωB97M-V, by up to 0.03 eV. The relaxed Co(tBu-dad) is taken as the quartet in every method. In ωB97M-V, Co(tBu-dad)2 is a mixture of spins (⟨S²⟩ is 2.47, against 0.75 for a pure doublet), and no energy is corrected for that.", "ωB97M-V": 3.24, "PBE0-D3(BJ)": 3.2, "r²SCAN-D4": 3.17, "B2GP-PLYP-D3(BJ)": 2.91}], "agreement": {"margin": 0.05, "all methods": {"on_each_member's_sign": {"agree": 2, "disagree": 0}, "on_each_pair's_order": {"agree": 1, "disagree": 0}}, "PBE0-D3(BJ) against ωB97M-V": {"on_each_member's_sign": {"agree": 2, "disagree": 0}, "on_each_pair's_order": {"agree": 1, "disagree": 0}, "mean_difference": -0.015, "mean_absolute_difference_as_percent_of_the_mean_size": 1.0, "mean_absolute_difference_in_changes_between_members_as_percent_of_their_mean_size": 3.2}, "r²SCAN-D4 against ωB97M-V": {"on_each_member's_sign": {"agree": 2, "disagree": 0}, "on_each_pair's_order": {"agree": 1, "disagree": 0}, "mean_difference": 0.04, "mean_absolute_difference_as_percent_of_the_mean_size": 4.5, "mean_absolute_difference_in_changes_between_members_as_percent_of_their_mean_size": 14.3}, "B2GP-PLYP-D3(BJ) against ωB97M-V": {"on_each_member's_sign": {"agree": 2, "disagree": 0}, "on_each_pair's_order": {"agree": 1, "disagree": 0}, "mean_difference": -0.8, "mean_absolute_difference_as_percent_of_the_mean_size": 32.4, "mean_absolute_difference_in_changes_between_members_as_percent_of_their_mean_size": 61.0}}}]}